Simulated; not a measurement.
{"material": "amorphous SiO₂/largely crystalline HfO₂ with an oxide layer of 75% Sr and 25% Li", "family": "dipole layers between amorphous silica and largely crystalline hafnia", "design": {"dopant": "Sr", "codopant": "Li", "share": 25}, "added_cations_1e14_per_cm2": {"Li": 1.81, "Sr": 5.44}, "method": "Learned potentials made this structure. NEP89 quenched the two films, and PET-MAD relaxed them, and then, with every mass set to 25 u, melted the middle of the stack at 5000 K, held it at 3200 K for 4.5 ps, cooled it to 1400 K in 9 ps and then to 100 K, and relaxed it. r²SCAN at 500 eV (PAW, Γ point, dipole correction) then relaxed it for up to 12 steps, towards 0.12 eV/Å. Atoms tagged 0 stayed where the potentials put them, and those tagged 2 moved as one body. The undoped stacks' and crystalline oxides' values were calculated beforehand in the DFT code, with the same PAW files. A threshold shift is the vacuum step of a blank, which is the same stack with a layer of HfO₂, less this stack's.", "check_against_measurements": "This method missed its check: for six elements, differences between mean shifts were 0.32 V off, where 0.25 was allowed and predicting no change gives 0.44. That supports a large change's direction, and not its size. The other quantities are unchecked. No measured shift was compared for Li. Measured with Sr alone, in other stacks: the most negative of five caps of unknown dose (Kirsch et al., Applied Physics Letters, 2008), whose shifts were 0.25 to 0.6 V in size (Sivasubramani et al., VLSI Symposium 2007).", "limits": "There is no silicon channel, gate metal or fixed charge, and the layer was put at the interface by hand. The potentials have no explicit long-range electrostatics. PET-MAD's energies favour large dipoles more than r²SCAN's do, so it probably exaggerates differences between layers. The slab's free faces can set its gap. The melt's height is fixed by an assumed volume for each oxide, which the added thickness mostly repeats.", "note": "This is one small glass. Its step scatters from glass to glass by 0.6 to 1.2 V, depending on the layer, so only the mean of many is a prediction. A state's shares are as the DFT code divides it among the atoms, and another division would give other shares.", "zero_of_the_shifts": "The blank only adds HfO₂ to HfO₂, which should shift nothing, yet its vacuum step lies 0.26 ± 0.05 V from that of the stack with no layer, for an unknown cause. So the zero of these shifts is unsure by about that much, and those from the blank were mostly more negative than the measured ones.", "threshold_shift_of_all_cells_V": {"mean": -1.219, "standard_error": 0.075, "cells": 128, "mean_from_the_stack_with_no_layer": -0.954}, "r2SCAN": {"vacuum_step_hafnia_less_silica_eV": 0.659, "slab_gap_eV": 3.514, "highest_filled_state_shares": {"O": 0.95, "Si": 0.0, "Hf": 0.05, "Sr": 0.0, "Li": 0.0}, "lowest_empty_state_shares": {"O": 0.66, "Si": 0.28, "Hf": 0.01, "Sr": 0.05, "Li": 0.0}, "threshold_shift_V": -1.998, "largest_force_left_eV_per_angstrom": 0.107, "dopants": {"Li": {"effective_coordination_number": 3.02, "oxygen_bond_angstrom": 1.919, "share_of_its_oxygens_on_Si": 0.57, "share_of_its_oxygens_on_Hf": 0.71}, "Sr": {"effective_coordination_number": 4.78, "oxygen_bond_angstrom": 2.494, "share_of_its_oxygens_on_Si": 0.74, "share_of_its_oxygens_on_Hf": 0.48}}, "Si_O_Si_bridges": 39, "oxygens_on_one_Si": 17, "O_O_bonds": 0}, "structure_from_the_learned_potentials": {"cell_angstrom": [10.5, 10.5, 29.0], "elements": "O Si O O O O Si O O O Si O O O Si O O Si O Si O Si O O O Si O Si Si O Si Si O O O O Si O O O O O Si O O O O O Si Si Si Si O O O O O O O O Si O O Si Si Si O O Si O Si O Hf O O O Hf Hf Hf O O O Hf Hf O O O Hf Hf O O Hf O O O O Hf O O Hf Hf Hf O O O O O O Hf O Hf O O O O O Hf O Hf Hf O Hf O Hf O O O O O O Hf O Hf O O O O O Hf Hf O O O O O O Sr Sr O Sr O O Sr Sr Li Li Sr O O", "tags": "101011110110010110111010100010111101110000100001001010100100000101101100222222211122122112121111122112221122211121212121212121212211221212111211111111111111111", "positions_angstrom": [[7.236, 5.62, 15.44], [9.276, 6.598, 8.981], [1.152, 2.374, 11.147], [2.996, 5.014, 5.264], [0.051, 10.366, 11.8], [10.36, 7.746, 12.198], [4.12, 5.365, 13.453], [1.634, 9.165, 13.666], [1.563, 6.036, 6.995], [8.786, 6.413, 10.507], [10.389, 1.463, 11.82], [9.256, 2.443, 7.548], [2.486, 1.594, 8.988], [9.566, 4.65, 14.623], [8.118, 1.306, 7.438], [6.741, 0.562, 11.266], [7.041, 2.342, 13.625], [5.619, 5.34, 8.535], [4.623, 9.969, 15.293], [3.366, 8.602, 10.381], [9.384, 7.207, 15.291], [3.418, 9.474, 7.518], [3.012, 4.561, 14.361], [8.483, 7.932, 8.463], [8.952, 8.36, 17.688], [4.455, 5.193, 5.967], [5.246, 6.572, 5.604], [1.819, 4.564, 6.331], [6.426, 3.263, 12.548], [4.248, 5.209, 7.625], [4.614, 0.837, 16.124], [1.792, 2.9, 9.744], [3.204, 7.011, 9.789], [4.682, 6.697, 14.077], [0.328, 7.123, 8.927], [7.795, 8.549, 11.86], [0.912, 9.032, 12.259], [2.777, 4.182, 10.023], [0.644, 3.569, 8.836], [4.739, 2.2, 7.681], [10.146, 8.079, 6.553], [4.772, 8.794, 6.942], [8.8, 7.333, 11.922], [6.522, 4.073, 8.016], [7.016, 1.912, 6.404], [3.622, 9.763, 9.121], [6.17, 6.789, 8.063], [9.121, 1.83, 10.827], [5.922, 2.996, 6.925], [5.887, 7.631, 6.689], [7.539, 1.668, 10.486], [8.675, 8.676, 7.037], [4.319, 0.5, 17.792], [8.685, 10.321, 7.086], [1.542, 0.626, 17.929], [0.257, 4.085, 6.228], [2.465, 3.141, 6.853], [8.287, 6.285, 13.073], [2.119, 8.528, 7.371], [7.323, 1.287, 8.852], [10.026, 3.853, 7.682], [3.101, 0.407, 6.785], [5.366, 3.873, 5.665], [9.287, 8.618, 16.076], [0.922, 7.451, 7.434], [8.646, 5.934, 14.638], [5.326, 4.319, 12.924], [9.201, 5.213, 8.082], [3.556, 5.569, 10.456], [5.153, 5.321, 10.072], [3.167, 1.871, 7.533], [7.318, 8.254, 6.199], [9.751, 2.377, 22.206], [8.396, 9.381, 23.667], [3.146, 5.877, 23.677], [8.396, 5.877, 23.668], [9.764, 5.876, 22.2], [7.095, 4.124, 23.306], [9.764, 9.378, 22.198], [1.811, 4.306, 18.109], [6.851, 3.129, 11.004], [3.622, 8.218, 17.903], [1.849, 7.627, 23.307], [7.101, 7.628, 23.298], [1.834, 2.372, 19.784], [8.338, 0.641, 21.716], [5.946, 2.379, 23.735], [2.911, 0.621, 19.528], [2.725, 7.737, 19.582], [3.088, 4.12, 21.726], [7.229, 5.925, 18.86], [1.842, 0.629, 23.314], [1.054, 2.844, 16.199], [4.25, 9.443, 20.052], [7.154, 2.47, 19.812], [6.679, 8.385, 19.634], [6.064, 5.716, 17.14], [0.694, 2.377, 23.736], [5.617, 4.125, 21.922], [3.135, 3.966, 19.564], [8.397, 0.81, 19.634], [4.512, 5.878, 22.204], [0.368, 4.125, 21.924], [5.956, 5.882, 23.726], [10.383, 1.998, 13.323], [9.667, 2.406, 20.056], [3.1, 7.629, 21.722], [5.616, 0.631, 21.922], [4.5, 2.379, 22.213], [1.702, 9.58, 19.947], [8.395, 7.513, 19.521], [3.768, 5.887, 19.939], [5.957, 9.376, 23.728], [0.296, 9.238, 16.267], [5.627, 7.629, 21.91], [8.223, 9.606, 15.379], [7.095, 0.63, 23.305], [6.74, 3.787, 17.671], [4.511, 9.379, 22.206], [0.483, 2.546, 18.19], [3.138, 2.38, 23.695], [5.763, 2.146, 18.392], [8.339, 4.118, 21.718], [8.283, 4.197, 19.408], [0.705, 5.881, 23.731], [4.089, 3.215, 17.898], [3.145, 9.38, 23.678], [4.414, 2.249, 20.08], [0.368, 0.632, 21.923], [3.087, 0.641, 21.727], [2.911, 3.789, 16.358], [1.018, 7.588, 18.621], [1.843, 4.124, 23.313], [8.388, 2.379, 23.686], [3.527, 1.919, 15.592], [0.378, 7.628, 21.913], [4.198, 5.432, 16.623], [8.351, 7.63, 21.713], [5.443, 9.08, 18.325], [0.329, 9.462, 18.37], [9.429, 9.449, 19.998], [0.704, 9.375, 23.729], [6.045, 7.721, 16.899], [9.432, 5.82, 20.116], [9.458, 0.868, 17.901], [9.418, 3.789, 17.872], [1.268, 0.675, 15.103], [0.87, 4.203, 13.234], [4.64, 8.692, 11.3], [6.476, 9.083, 9.973], [1.925, 8.896, 11.002], [3.273, 5.62, 12.053], [8.29, 3.001, 15.792], [6.648, 10.148, 13.485], [6.179, 7.297, 14.958], [7.654, 0.156, 16.808], [3.118, 7.95, 15.512], [6.783, 0.266, 18.504], [6.107, 1.5, 16.31]]}, "structure_after_r2SCAN": {"cell_angstrom": [10.5, 10.5, 29.0], "elements": "O Si O O O O Si O O O Si O O O Si O O Si O Si O Si O O O Si O Si Si O Si Si O O O O Si O O O O O Si O O O O O Si Si Si Si O O O O O O O O Si O O Si Si Si O O Si O Si O Hf O O O Hf Hf Hf O O O Hf Hf O O O Hf Hf O O Hf O O O O Hf O O Hf Hf Hf O O O O O O Hf O Hf O O O O O Hf O Hf Hf O Hf O Hf O O O O O O Hf O Hf O O O O O Hf Hf O O O O O O Sr Sr O Sr O O Sr Sr Li Li Sr O O", "tags": "101011110110010110111010100010111101110000100001001010100100000101101100222222211122122112121111122112221122211121212121212121212211221212111211111111111111111", "positions_angstrom": [[7.415, 5.504, 15.309], [9.276, 6.598, 8.981], [1.152, 2.327, 11.14], [2.996, 5.014, 5.264], [0.05, 10.281, 11.616], [10.384, 7.687, 12.105], [4.243, 5.385, 13.35], [1.707, 9.138, 13.478], [1.563, 6.036, 6.995], [8.734, 6.402, 10.469], [10.397, 1.366, 11.775], [9.256, 2.443, 7.548], [2.486, 1.594, 8.988], [9.718, 4.514, 14.471], [8.118, 1.306, 7.438], [6.78, 0.547, 11.282], [7.261, 2.436, 13.509], [5.619, 5.34, 8.535], [4.817, 9.849, 15.107], [3.365, 8.523, 10.303], [9.618, 7.059, 15.098], [3.418, 9.474, 7.518], [3.189, 4.556, 14.28], [8.483, 7.932, 8.463], [9.319, 8.208, 17.5], [4.455, 5.193, 5.967], [5.246, 6.572, 5.604], [1.819, 4.564, 6.331], [6.569, 3.332, 12.466], [4.248, 5.209, 7.625], [4.897, 0.715, 15.936], [1.787, 2.888, 9.75], [3.193, 6.948, 9.668], [4.819, 6.712, 13.948], [0.328, 7.123, 8.927], [7.822, 8.495, 11.944], [0.925, 8.969, 12.118], [2.796, 4.145, 10.011], [0.644, 3.569, 8.836], [4.739, 2.2, 7.681], [10.146, 8.079, 6.553], [4.772, 8.794, 6.942], [8.825, 7.274, 11.908], [6.522, 4.073, 8.016], [7.016, 1.912, 6.404], [3.622, 9.763, 9.121], [6.17, 6.789, 8.063], [9.144, 1.795, 10.8], [5.922, 2.996, 6.925], [5.887, 7.631, 6.689], [7.558, 1.649, 10.476], [8.675, 8.676, 7.037], [4.649, 0.395, 17.596], [8.685, 10.321, 7.086], [1.875, 0.47, 17.715], [0.257, 4.085, 6.228], [2.465, 3.141, 6.853], [8.356, 6.143, 12.974], [2.119, 8.528, 7.371], [7.323, 1.287, 8.852], [10.026, 3.853, 7.682], [3.101, 0.407, 6.785], [5.366, 3.873, 5.665], [9.655, 8.461, 15.897], [0.922, 7.451, 7.434], [8.805, 5.796, 14.512], [5.42, 4.332, 12.812], [9.201, 5.213, 8.082], [3.56, 5.55, 10.414], [5.164, 5.305, 10.064], [3.167, 1.871, 7.533], [7.318, 8.254, 6.199], [10.128, 2.216, 21.984], [8.774, 9.22, 23.445], [3.523, 5.716, 23.454], [8.773, 5.716, 23.446], [10.141, 5.715, 21.977], [7.472, 3.964, 23.083], [10.141, 9.217, 21.976], [2.144, 4.148, 17.928], [6.898, 3.128, 10.908], [4.003, 8.093, 17.697], [2.226, 7.466, 23.084], [7.478, 7.467, 23.076], [2.192, 2.21, 19.574], [8.715, 0.48, 21.494], [6.324, 2.218, 23.512], [3.258, 0.464, 19.334], [3.126, 7.578, 19.367], [3.465, 3.958, 21.503], [7.537, 5.777, 18.73], [2.219, 0.468, 23.091], [1.349, 2.76, 15.944], [4.618, 9.301, 19.833], [7.518, 2.309, 19.608], [7.048, 8.284, 19.436], [6.338, 5.584, 17.03], [1.071, 2.216, 23.514], [5.994, 3.964, 21.699], [3.492, 3.809, 19.368], [8.758, 0.658, 19.42], [4.889, 5.716, 21.982], [0.745, 3.964, 21.701], [6.333, 5.721, 23.504], [10.41, 1.776, 13.314], [10.041, 2.232, 19.825], [3.478, 7.468, 21.5], [5.993, 0.47, 21.7], [4.877, 2.218, 21.991], [2.07, 9.404, 19.74], [8.731, 7.356, 19.333], [4.164, 5.725, 19.703], [6.334, 9.215, 23.506], [0.707, 8.975, 16.088], [6.004, 7.468, 21.688], [8.679, 9.55, 15.222], [7.472, 0.469, 23.083], [7.089, 3.646, 17.474], [4.888, 9.218, 21.984], [0.818, 2.402, 18.002], [3.515, 2.219, 23.472], [6.122, 2.015, 18.194], [8.716, 3.957, 21.495], [8.629, 4.059, 19.214], [1.082, 5.72, 23.508], [4.472, 3.13, 17.701], [3.522, 9.219, 23.456], [4.776, 2.093, 19.858], [0.745, 0.471, 21.7], [3.464, 0.48, 21.505], [3.234, 3.69, 16.201], [1.427, 7.406, 18.389], [2.22, 3.963, 23.09], [8.765, 2.218, 23.463], [3.84, 1.829, 15.411], [0.756, 7.467, 21.691], [4.478, 5.349, 16.462], [8.728, 7.468, 21.49], [5.823, 8.97, 18.12], [0.71, 9.262, 18.192], [9.804, 9.296, 19.778], [1.081, 9.214, 23.507], [6.427, 7.588, 16.744], [9.799, 5.663, 19.885], [9.783, 0.741, 17.645], [9.766, 3.652, 17.681], [1.538, 0.525, 15.008], [1.082, 3.894, 13.351], [4.626, 8.539, 11.228], [6.515, 9.03, 10.073], [1.9, 8.808, 10.841], [3.317, 5.637, 12.002], [8.628, 2.788, 15.637], [6.955, 10.238, 13.581], [6.345, 7.192, 14.822], [8.143, 0.02, 16.693], [3.233, 7.857, 15.405], [7.144, 0.144, 18.277], [6.43, 1.298, 16.045]]}, "run_times": ["melt and quench of 2 cells with the learned potential PET-MAD, 64 runs (159 atoms): 2,457 to 6,247 s each on 4 vCPUs (AMD EPYC, Intel Xeon).", "r²SCAN relaxation, 128 runs (159 atoms): 148 to 805 s each on 16 vCPUs (AMD EPYC, Intel Xeon).", "HSE06 single point, 4 runs (159 atoms): 485 to 818 s each on 16 vCPUs (AMD EPYC, Intel Xeon)."]}